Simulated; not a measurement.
{"formula": "Cs3Sb2I9", "space_group": "P-3m1", "property": "relaxed structure and ground state", "method": {"name": "PBEsol", "program": "VASP 6.6.1", "in_general": "The crystal is relaxed with density functional theory in VASP, a plane-wave PAW code, using PBEsol, a GGA functional, with spin. DFT starts from a learned potential's guess (PET-MAD or PET-OMat) where that lies near the starting structure, and from the starting structure too where the guess goes far. A few collinear magnetic orders are tried wherever a moment survives, and the relaxation keeps the starting symmetry unless such an order lowers it. All this is at 0 K, for perfectly ordered crystals, without zero-point energy, spin–orbit coupling, a Hubbard U or long-range dispersion forces. VASP gives the energies, forces and stresses, and our own optimiser moves the atoms and the cell, with the stress corrected for the finite cutoff.", "caveats": ["Spin–orbit coupling, which is left out, may narrow this gap. In our tests on 207 iodides, pooled over methods from PBE and r²SCAN to hybrids and G₀W₀, it took 0.2 eV off the gap in the median, and up to 0.5."]}, "structure": {"cell": {"a": 8.348, "c": 10.304}, "sites": [["Cs", "1a", 0, 0, 0], ["Cs", "2d", "1/3", "2/3", 0.3312], ["Sb", "2d", "1/3", "2/3", 0.8116], ["I", "3e", 0.5, 0, 0], ["I", "6i", 0.1651, 0.8349, 0.6612]], "relaxed_in": "PBEsol", "starting_structure": "a measured one from the Crystallography Open Database", "before_relaxation": {"space_group": "P-3m1", "cell": {"a": 8.435, "c": 10.39}, "sites": [["Cs", "1a", 0, 0, 0], ["Cs", "2d", "1/3", "2/3", 0.3257], ["Sb", "2d", "1/3", "2/3", 0.8096], ["I", "3e", 0.5, 0, 0], ["I", "6i", 0.1677, 0.8323, 0.6608]]}}, "values": {"volume_Å3_per_atom": 44.42, "density_g_per_cm3": 4.76, "formation_energy_eV_per_atom": -0.894, "band_gap_eV": 1.3, "least_direct_gap_eV": 1.34, "magnetic_order": "none"}, "measured": ["Measured at an unlisted temperature: a = 8.435 Å and c = 10.390 Å (Zhurnal Strukturnoi Khimii 40, 705, 1999; COD 1520793). The relaxed volume is 2.9% smaller. In the measured cell, the relaxed fractional coordinates put every atom within 0.06 Å of its measured place."], "notes_on_the_results": {"notes": ["Relaxed Cs₃Sb₂I₉: space group P-3m1, 14 atoms in the primitive cell, 44.42 Å³ per atom, 4.76 g/cm³", "Neighbours: Cs1 has 12 I (6 at 4.17 and 6 at 4.23 Å) [CsI₁₂ cuboctahedron]. Cs2 has 12 I (6 at 4.17 and 6 at 4.18 Å) [CsI₁₂ cuboctahedron]. Sb has 6 I (3 at 2.88 and 3 at 3.09 Å) [SbI₆ octahedron, angles 85 to 94°]. I1 has 2 Sb at 3.09 Å (180° apart) and 4 Cs (2 at 4.17 and 2 at 4.18 Å). I2 has 1 Sb at 2.88 Å and 4 Cs (2 at 4.17, 1 at 4.18 and 1 at 4.23 Å).", "Formation energy: −0.894 eV per atom, from bcc Cs (space group Im-3m), rhombohedral Sb (space group R-3m) and solid I₂ (space group Cmce).", "Magnetism: no moments survive from a start with parallel spins.", "Band gap (PBEsol): 1.30 eV, indirect, from a point near k = (0.14, 0.1, 0.01) to Γ. At their nearest, the two edges' k-points lie 0.19 Å⁻¹ apart. The least direct gap is 1.34 eV, at Γ. Spin–orbit coupling, which is left out, may narrow this gap. In our tests on 207 iodides, pooled over methods from PBE and r²SCAN to hybrids and G₀W₀, it took 0.2 eV off the gap in the median, and up to 0.5. Here k is in the reciprocal axes of the conventional cell."]}, "run_times": {"this_calculation": ["VASP, PBEsol single point (14 atoms, 9 k-points, spin-polarised, light settings): 81 s on 16 vCPUs (Intel Xeon).", "The learned potential PET-OMat, finite-difference Hessian to precondition DFT's relaxation, 2 runs (14 atoms): 8 to 9 s each on 4 vCPUs (AMD EPYC).", "VASP, PBEsol relaxation, 2 runs (14 atoms): 2.8 min (36 k-points, 3 steps) and 3.6 min (9 k-points, 5 steps) on 16 vCPUs (AMD EPYC).", "VASP, PBEsol single point with band energies (14 atoms, 18 k-points, bands at 80 k-points): 3.8 min on 16 vCPUs (AMD EPYC).", "Together these used 3.1 vCPU-hours."]}}